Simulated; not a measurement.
{"formula": "Ti2NbZn", "space_group": "P4/mmm", "property": "magnetic ground state among collinear orders", "method": {"name": "r²SCAN", "program": "dft", "known_error": "On metals with no moment on V to Ni or in an f shell in our tests, it told rightly whether a magnet has a net moment or is an antiferromagnet in 4 of 7, gave moments to 7 of 18 that have no magnetic order, and made weak magnets' moments several times too large. Its competing phases and elements may have used any of our builds. Put on one zero, their energies agreed within 0.13 meV per atom in nine of ten, but about one magnetic run in fifty ended in another state."}, "notes": ["The moments are spins alone, and a site's is that within a sphere whose radius is about 0.4 of its atom's shortest bond.", "r²SCAN can give a metal moments that are too large, or that the real one lacks, and can choose the wrong order."], "caution": "Some of these results are doubtful; see the notes after them.", "values": {"magnetic_order": "antiferromagnetic", "kind_of_order_is_decided_in_this_method": true, "net_moment_μB_per_formula_unit": 0.0, "site_moments_μB": {"Ti": [0.98, -0.98]}, "list_of_orders": [{"order": "the ground state's order (spins opposed in all of the Ti–Ti pairs at 3.07 Å and none at 3.10 Å)", "energy_meV_per_magnetic_atom": -31}, {"order": "no moments", "energy_meV_per_magnetic_atom": 0}]}, "structure": {"cell": {"a": 3.305, "c": 6.146}, "sites": [["Ti", "2g", 0, 0, 0.2509], ["Nb", "1c", 0.5, 0.5, 0], ["Zn", "1d", 0.5, 0.5, 0.5]], "relaxed_in": "r²SCAN", "starting_structure": "a calculated one from the Alexandria database"}, "ground_state": {"method": "r²SCAN", "program": "dft", "energy_above_hull_meV_per_atom": 25}, "notes_on_the_results": {"notes": ["By their coarse meshes of k-points, the list's energies can be several meV off.", "Spins are parallel out to 3.06 Å, and opposed in all of the Ti–Ti pairs at 3.08 Å and in all at 3.31 Å. The spins form (111) layers 1.1 Å apart, two up and two down.", "This is the lowest state found from ten collinear starts. The list's distances and energies, per Ti, are from rougher runs with fewer k-points, on the structure relaxed from parallel spins. With the two compared states relaxed and with the full k-points, this state lies 40 meV per Ti below the state without moments."]}}